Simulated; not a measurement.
{"formula": "TaNb4Mn5", "space_group": "P4/mmm", "property": "electric field gradients and quadrupole couplings", "method": {"name": "r²SCAN", "program": "dft", "known_error": "In our tests on 74 crystals, 83 quadrupole couplings of various elements lay typically 10% from the measured ones, and within 25% four times in five, though small ones can be far off."}, "notes": ["The gradients are for atoms at rest. Vzz is the tensor's principal value of largest size. A coupling is the size of eQVzz/h, for the isotope's tabulated quadrupole moment Q (Stone, IAEA, INDC(NDS)-0833, 2021). A site's number counts its element's sites in the structure's order.", "Spin–orbit coupling is left out, which can move the gradients at and beside Ta. In our tests it moved some heavy elements' by next to nothing, and Bi's in Bi₂Se₃ by over half."], "caution": "Some of these results are doubtful; see the notes after them.", "structure": {"cell": {"a": 3.05, "c": 15.257}, "sites": [["Ta", "1a", 0, 0, 0], ["Nb", "2g", 0, 0, 0.1998], ["Nb", "2g", 0, 0, 0.3999], ["Mn", "1d", 0.5, 0.5, 0.5], ["Mn", "2h", 0.5, 0.5, 0.0997], ["Mn", "2h", 0.5, 0.5, 0.2999]], "relaxed_in": "r²SCAN", "starting_structure": "a calculated one from the Alexandria database"}, "values": {"sites": {"Ta": {"Vzz_1e21_V_per_m2": 0.47, "asymmetry": 0.0, "isotope": "181Ta", "quadrupole_coupling_size_MHz": 36.3, "highest_NQR_line_MHz": 7.79}, "Nb1": {"Vzz_1e21_V_per_m2": -0.09, "asymmetry": 0.0, "Vzz_axis": "along c", "isotope": "93Nb", "quadrupole_coupling_size_MHz": 0.69, "highest_NQR_line_MHz": 0.115}, "Nb2": {"Vzz_1e21_V_per_m2": 0.02}, "Mn1": {"Vzz_1e21_V_per_m2": 0.0}, "Mn2": {"Vzz_1e21_V_per_m2": 0.02}, "Mn3": {"Vzz_1e21_V_per_m2": 0.03}}}, "ground_state": {"method": "r²SCAN", "program": "dft", "energy_above_hull_meV_per_atom": 50, "magnetic_order": "none"}, "notes_on_the_results": {"notes": ["At Nb1, a coarser mesh of k-points changes the gradient by 19%.", "At Nb2, a coarser mesh of k-points changes the gradient by 119%.", "By Löwdin's projections, Nb1's d orbitals hold 4.36 electrons, and dxy + dx²−y² − (dxz + dyz)/2 − dz² is +0.01, with z along the axis of Vzz; Nb2's d orbitals hold 4.36 electrons, and dxy + dx²−y² − (dxz + dyz)/2 − dz² is 0.00, with z along the axis of Vzz. These counts move charge from anions to cations, so they compare only between sites with like neighbours, and to about 0.03 electron. A positive imbalance makes Vzz more positive, but uneven p orbitals, which aren't counted, often outweigh it.", "At Mn1, Vzz is under 0.005 in size, and is counted as zero.", "At Ta, Mn2 and Mn3, a coarser mesh of k-points may change the gradient by up to a quarter, or by 0.04 × 10²¹ V/m² where it is small.", "At Nb2 the asymmetry comes out as 0.00, with Vzz along c, and 93Nb's coupling and highest NQR line as 0.152 and 0.025 MHz. Only Vzz is given as a value, and it shows only that the gradient is near zero, since in a metal so small a one may be mostly the k-mesh's noise.", "At Mn2 the asymmetry comes out as 0.00, and 55Mn's coupling and highest NQR line as 0.193 and 0.058 MHz. Only Vzz is given as a value, and it shows only that the gradient is near zero, since in a metal so small a one may be mostly the k-mesh's noise.", "At Mn3 the asymmetry comes out as 0.00, and 55Mn's coupling and highest NQR line as 0.27 and 0.081 MHz. Only Vzz is given as a value, and it shows only that the gradient is near zero, since in a metal so small a one may be mostly the k-mesh's noise."]}, "run_times": {"this_property": ["r²SCAN single point with electric field gradients (10 atoms, 2,888 k-points): 20 s on 16 vCPUs (AMD EPYC).", "r²SCAN single point with electric field gradients (10 atoms, 1,350 k-points): 39 s on 4 vCPUs (AMD EPYC).", "r²SCAN single point (10 atoms, 676 k-points): 30 s on 4 vCPUs (AMD EPYC).", "Together these used 9.9 vCPU-minutes."]}}